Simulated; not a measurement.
{"formula": "SrIrAl", "space_group": "P4/nmm", "property": "Bader charges", "method": {"name": "r²SCAN, with Bader's analysis of the density", "program": "our DFT code", "known_error": "In our tests on over 100 crystals, our DFT code's and VASP's mean charges of an element differed by 0.01 e in the median, and by about 0.3 e at most, in perchlorates, where our DFT code's match a calculation with all the electrons."}, "notes": ["A Bader charge is not an oxidation state: in a salt it's usually smaller, and in an alloy it also counts how the atoms share the space.", "Our own script averages the atoms' charges, and gives any maximum of the density on a bond between two like atoms of a non-metal or metalloid to those atoms.", "Electrons between the atoms, as in an electride, count as an atom's unless the density has a maximum there.", "The values leave out spin–orbit coupling."], "values": {"mean_charges_e": {"Sr": 1.28, "Ir": -3.17, "Al": 1.88}, "mean_basin_volumes_Å3": {"Sr": 20.8, "Ir": 40.1, "Al": 7.0}}, "structure": {"origin_choice": 2, "cell": {"a": 4.225, "c": 7.6}, "sites": [["Sr", "2c", 0.25, 0.25, 0.3407], ["Ir", "2c", 0.25, 0.25, 0.8201], ["Al", "2a", 0.75, 0.25, 0]], "relaxed_in": "r²SCAN", "starting_structure": "a calculated one from the Alexandria database"}, "ground_state": {"method": "r²SCAN", "program": "our DFT code", "energy_above_hull_meV_per_atom": 33, "magnetic_order": "none"}, "run_times": {"this_property": ["Our DFT code, r²SCAN single point with Bader charges (6 atoms, 648 k-points): 16 s on 4 vCPUs (AMD EPYC)."]}}